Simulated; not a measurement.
{"formula": "SrAu10Ge2", "space_group": "Fmmm", "property": "band gap", "method": {"name": "HSE06, without phonons or spin–orbit coupling", "program": "dft", "known_error": "In our tests HSE06 closed several narrow gaps, of up to 0.3 eV, and an optical one of 0.75 eV. A zero can also be false where the real crystal has a lower symmetry."}, "structure": {"cell": {"a": 5.863, "b": 12.531, "c": 13.782}, "sites": [["Sr", "4a", 0, 0, 0], ["Au", "8e", 0.25, 0.25, 0], ["Au", "16m", 0, 0.1101, 0.3873], ["Au", "16m", 0, 0.1684, 0.1714], ["Ge", "8d", 0.25, 0, 0.25]], "relaxed_in": "r²SCAN", "starting_structure": "a calculated one from the Alexandria database"}, "values": {"band_gap_eV": 0.0, "band_gap_with_spin_orbit_eV": null}, "ground_state": {"method": "r²SCAN", "program": "dft", "energy_above_hull_meV_per_atom": 91, "band_gap_eV": 0.0, "band_gap_with_spin_orbit_eV": 0.0, "magnetic_order": "none"}, "notes_on_the_results": {"notes": ["HSE06 with spin–orbit coupling wasn't run, since so plain a metal would have no gap with it either."]}, "run_times": {"this_property": ["HSE06 single point with band energies (13 atoms, 81 k-points, bands at 12 k-points): 2.1 min on 16 vCPUs (Intel Xeon)."]}}